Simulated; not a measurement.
{"formula": "Be2SeS", "space_group": "I-42d", "property": "surface energy and band edges", "of": {"face": "(1 0 3)", "terminations": ["half a plane of Be, with Se at 0.30 Å beneath it as cut", "half a plane of Be, with S at 0.40 Å beneath it as cut"]}, "method": {"name": "r²SCAN on a slab, with HSE06 for the band edges that are marked so", "program": "dft", "known_error": "In our tests on ten faces, ionisation energies were on average 0.4 eV off in HSE06 and 0.8 in r²SCAN, and up to 1.1 and 1.7 too low (MgO), and seven faces' affinities 0.3 and 0.4 eV off on average, and up to 0.9 and 1.2; the surface energy is untested."}, "notes": ["The band edges are the crystal's own, and leave out the face's states in the gap, which either side may hold.", "The cut leaves half of one plane on each side, and a face that ends in a whole plane can have very different values.", "The cut breaks 6.6 Be–S (2.12 Å) and 6.6 Be–Se (2.22 Å) bonds per nm², for the two new faces together.", "The slab's two sides differ, so its energy and stress are their means, and any pair of numbers is in the order of the terminations.", "The slab is bare and stoichiometric. A learned potential (PET-OMat) chose its cut and starting positions, from which r²SCAN relaxed it, with its middle held. A reconstruction may have been missed.", "The remaining notes are on the crystal's structure and ground state.", "The gap in r²SCAN is typically 20 to 30% too narrow, by our tests."], "caution": "Some of these results are doubtful; see the notes after them.", "structure": {"cell": {"a": 5.015, "c": 10.022}, "sites": [["Be", "8d", 0.268, 0.25, 0.125], ["Se", "4a", 0, 0, 0], ["S", "4b", 0, 0, 0.5]], "relaxed_in": "r²SCAN", "starting_structure": "a calculated one from the Alexandria database", "slab": {"atoms": 96, "thickness_A": 16.7, "surface_cell": {"a": 9.38, "b": 10.03, "gamma": 74.5}}}, "values": {"mean_surface_energy_J_per_m2": 0.91, "ionisation_energy_eV": [6.46, 6.55], "electron_affinity_eV": [3.19, 3.28], "ionisation_energy_hse06_eV": [6.77, 6.88], "electron_affinity_hse06_eV": [3.08, 3.18], "filled_surface_states_above_valence_top_eV": 0.12, "empty_surface_states_below_conduction_bottom_eV": 0.13, "mean_tensile_surface_stress_averaged_over_directions_N_per_m": 0.6, "outer_atoms_move_out_from_slab_middle_A": [{"Be": -0.44}, {"Be": -0.74}]}, "ground_state": {"method": "r²SCAN", "program": "dft", "energy_above_hull_meV_per_atom": 10, "magnetic_order": "none"}, "notes_on_the_results": {"notes": ["Relaxing forms new Be–S bonds of 2.20 Å in place of severed ones.", "It moves Be atoms by up to 2.0 Å, so the values are of a face that has rearranged, and may no longer end as it was cut.", "Another cut of this face gives 0.87 J/m², as the mean of its two sides."]}, "run_times": {"this_property": ["The learned potential PET-OMat, first guess at the structure, which DFT may not use (8 atoms): 7 s on 4 vCPUs (AMD EPYC).", "The learned potential PET-OMat, screening and relaxations of candidate slabs, 4 runs (at most 128 atoms): from 29 s (1 face) to 4.7 min (13 faces) on 16 vCPUs (AMD EPYC), summing to 7.2 min.", "r²SCAN relaxation in a fixed cell, 8 runs (cell with vacuum): from 13 s (24 atoms, 9 k-points, 4 steps) to 61 s (72 atoms, 8 k-points, 4 steps) on 16 vCPUs (AMD EPYC), summing to 4.8 min.", "r²SCAN single point, 7 runs: from 9 s (8 atoms, 112 k-points) to 32 s (48 atoms, 3 k-points, cell with vacuum) on 4 vCPUs (AMD EPYC), summing to 2.2 min.", "r²SCAN single point, 16 runs: from 16 s (64 atoms, 4 k-points, cell with vacuum) to 4.0 min (96 atoms, 36 k-points, cell with vacuum) on 16 vCPUs (AMD EPYC), summing to 16 min.", "r²SCAN single point with band energies, 4 runs (cell with vacuum): from 47 s (40 atoms, 16 k-points, bands at 20 k-points) to 2.2 min (96 atoms, 6 k-points, bands at 14 k-points) on 16 vCPUs (AMD EPYC), summing to 5.9 min.", "r²SCAN single point with band energies (8 atoms, 75 k-points, bands at 1 k-point): 7 s on 4 vCPUs (AMD EPYC).", "HSE06 single point with band energies (8 atoms, 75 k-points, bands at 1 k-point): 14 s on 16 vCPUs (AMD EPYC).", "HSE06 single point, 4 runs (cell with vacuum): from 60 s (24 atoms, 4 k-points) to 11 min (64 atoms, 4 k-points) on 16 vCPUs (AMD EPYC), summing to 30 min.", "Together these used 17 vCPU-hours.", "These runs were for 5 cuts of its faces together."]}}